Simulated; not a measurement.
{"formula": "CsCuBeS2", "space_group": "Cmme", "property": "Bader charges", "method": {"name": "r²SCAN, with Bader's analysis of the density", "program": "our DFT code", "known_error": "In our tests on over 100 crystals, our DFT code's and VASP's mean charges of an element differed by 0.01 e in the median, and by about 0.3 e at most, in perchlorates, where our DFT code's match a calculation with all the electrons."}, "notes": ["A Bader charge is not an oxidation state: in a salt it's usually smaller, and in an alloy it also counts how the atoms share the space.", "Our own script averages the atoms' charges, and gives any maximum of the density on a bond between two like atoms of a non-metal or metalloid to those atoms.", "The remaining notes are on the crystal's structure and ground state.", "r²SCAN puts Cu's and Ag's filled d levels too high, so such a compound's gap is typically 0.6 to 1.1 eV too narrow, and can close."], "values": {"mean_charges_e": {"Cs": 0.81, "Cu": 0.36, "Be": 1.68, "S": -1.42}, "mean_basin_volumes_Å3": {"Cs": 34.8, "Cu": 16.4, "Be": 2.1, "S": 29.5}}, "structure": {"cell": {"a": 5.564, "b": 13.441, "c": 6.01}, "sites": [["Cs", "4g", 0, 0.25, 0.2377], ["Cu", "4c", 0, 0, 0], ["Be", "4b", 0.25, 0, 0.5], ["S", "8m", 0, 0.0854, 0.6948]], "relaxed_in": "r²SCAN", "starting_structure": "a calculated one, made by putting other elements into a structure from the Materials Project or the Crystallography Open Database and relaxing it with the learned potential PET-OMat"}, "ground_state": {"method": "r²SCAN", "program": "our DFT code", "energy_above_hull_meV_per_atom": 17, "magnetic_order": "none"}, "run_times": {"this_property": ["Our DFT code, r²SCAN single point with Bader charges (10 atoms, 160 k-points): 31 s on 4 vCPUs (Intel Xeon)."]}}